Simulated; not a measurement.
{"formula": "KSi2P3", "space_group": "C2/c", "property": "self-trapping of a carrier as a small polaron", "of": {"carrier": "hole"}, "method": {"name": "r²SCAN supercell at one k-point, searched from several distortions in PBEsol, with the carrier's self-interaction avoided by taking its energy from an orbital of the distorted, neutral cell and its forces from a run with a twentieth of it", "program": "VASP 6.6.1, with our DFT code for the permittivities", "known_error": "In 34 cases in oxides and halides, of which only three were free holes, it agreed with measurement on whether a carrier traps itself."}, "notes": ["The supercell has 96 atoms, and its images lie 10.2 Å apart. In that cell, at one mean-value k-point, away from Γ, VASP relaxed three starting distortions with PBEsol, in which none bound the hole, and then the likeliest of them with r²SCAN. In r²SCAN, at that k-point, the undistorted cell's highest filled orbital is 89% on P and 6% on Si, counting only what lies within spheres about the atoms.", "Only a few of the crystal's bonds and sites were distorted, so a trap elsewhere isn't ruled out.", "The remaining notes are on the crystal's structure and ground state.", "The gap in r²SCAN is typically 20 to 30% too narrow, by our tests."], "values": {"trapping_energy_eV": 0.0}, "structure": {"cell": {"a": 10.17, "b": 10.169, "c": 21.15, "beta": 96.91}, "sites": [["K", "8f", 0.0791, 0.1877, 0.0678], ["K", "8f", 0.1703, 0.4371, 0.432], ["Si", "4e", 0, 0.0605, 0.25], ["Si", "4e", 0, 0.5643, 0.25], ["Si", "8f", 0.0311, 0.1876, 0.874], ["Si", "8f", 0.2191, 0.4376, 0.6265], ["Si", "8f", 0.2481, 0.1876, 0.75], ["P", "8f", 0.0786, 0.3129, 0.5637], ["P", "8f", 0.1019, 0.4306, 0.185], ["P", "8f", 0.1155, 0.0554, 0.6838], ["P", "8f", 0.1345, 0.1942, 0.3151], ["P", "8f", 0.1487, 0.3197, 0.8162], ["P", "8f", 0.1719, 0.0624, 0.9364]], "relaxed_in": "r²SCAN", "starting_structure": "a measured one from the Crystallography Open Database"}, "ground_state": {"method": "r²SCAN", "program": "our DFT code", "energy_above_hull_meV_per_atom": 0, "magnetic_order": "none"}, "notes_on_the_results": {"notes": ["No self-trapped hole was found. From the likeliest starting structure it spread too far to count as localised in both functionals, even when the forces that it exerts on the atoms were artificially increased. So the trapping energy is given as 0. A large polaron, wider than the cell, isn't ruled out.", "A starting distortion around a single atom was calculated for P, and for no other element. A lower state may have been missed, since the starting structures covered three of the six sites of P."]}, "run_times": {"this_property": ["Our DFT code, r²SCAN single point (48 atoms, 15 k-points): 9 s on 16 vCPUs (AMD EPYC).", "Our DFT code, r²SCAN DFPT Γ-point phonons, permittivity and Born charges with their ground state (48 atoms, 24 k-points, further k-points of its own for the field's response): 5.1 min on 16 vCPUs (AMD EPYC).", "pydefect, finite-size charge corrections, 2 runs: 3 to 4 s each on 4 vCPUs (AMD EPYC)."]}}